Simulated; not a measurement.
{"formula": "Zr6CO", "space_group": "R32", "property": "plasma frequency and Fermi velocity", "method": {"name": "r²SCAN", "program": "The DFT code and BoltzTraP2 26.3.1", "known_error": "In our tests on 28 metals, its plasma frequencies missed the measured ones by 13% in the median and were mostly too high, most of all in the magnets Fe and FeSn, at 1.7 and 2.6 times the measured."}, "notes": ["BoltzTraP2 interpolated the bands from 598 irreducible k-points. The sums over the Fermi surface are at 300 K, without spin–orbit coupling. The plasma frequency is Drude's, unscreened. All electrons are taken to have one mean free path λ, which isn't calculated. Correlations that make electrons heavier are left out."], "caution": "The crystal's structure or ground state is in some doubt; see the notes after the results.", "values": {"plasma_frequency_eV": 1.64, "rms_fermi_velocity_1e5_m_per_s": 1.44, "resistivity_times_mean_free_path_1e-16_ohm_m2": 30.8, "lowest_plasma_frequency_eV": 1.53, "highest_plasma_frequency_eV": 1.69, "resistivity_times_mean_free_path_along_best_axis_1e-16_ohm_m2": 28.4, "resistivity_times_mean_free_path_along_worst_axis_1e-16_ohm_m2": 36.9}, "structure": {"cell": {"a": 5.693, "c": 31.79}, "sites": [["Zr", "9d", 0.3444, 0, 0], ["Zr", "9e", 0.3447, 0, 0.5], ["Zr", "18f", 0.003, 0.6547, 0.4172], ["C", "6c", 0, 0, 0.2908], ["O", "6c", 0, 0, 0.126]], "relaxed_in": "r²SCAN", "starting_structure": "a calculated one, made by putting other elements into a structure from the Materials Project or the Crystallography Open Database and relaxing it with the learned potential PET-OMat"}, "ground_state": {"method": "r²SCAN", "program": "dft", "energy_above_hull_meV_per_atom": 51, "magnetic_order": "none"}, "notes_on_the_results": {"notes": ["The plasma frequency is 1.69 eV in the ab plane and 1.53 along c, with a root mean square of 1.64.", "The resistivity times λ is 28.4 × 10⁻¹⁶ Ω m² in the ab plane and 36.9 along c, with a harmonic mean of 30.8.", "The remaining notes are on the crystal's structure and ground state.", "Another structure of this formula, one from Alexandria in space group P-31c, lies 12 meV per atom below the crystal."]}, "run_times": {"this_property": ["r²SCAN single point with band energies, 7 runs (16 atoms, 196 k-points): from 10 s (bands at 35 k-points) to 78 s (bands at 598 k-points) on 16 vCPUs, summing to 4.7 min.", "BoltzTraP2, band interpolation and Boltzmann transport, 4 runs (16 atoms): from 3 s (9 bands, 35 irreducible k-points) to 7 s (10 bands, 598 irreducible k-points) on 4 vCPUs (AMD EPYC), summing to 17 s.", "Together these used 77 vCPU-minutes."]}}